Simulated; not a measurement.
{"formula": "Mn2Co4Zn2C", "space_group": "I4/mmm", "property": "optical response and colour of a metal", "method": {"name": "r²SCAN", "program": "dft", "known_error": "In our tests on 21 metals, its reflectance near 633 nm missed the measured one by 4 percentage points in the median, but by 19 to 28 in copper, TiN and AuAl₂, and in an earlier test by 38 in VN."}, "notes": ["The spectrum is that of independent particles, without local fields or spin–orbit coupling. The free electrons' damping isn't calculated, but taken as 0.1 eV. The transitions between bands are smeared by 0.1 eV, and their lifetimes, which would smooth peaks and dips, are left out.", "A reflectance is a flat surface's at normal incidence, and the colour is that of its mirror reflection in daylight. They and ε are means over polarisations. The film is free-standing and has that mean ε, and the sunlight is AM1.5G. The sphere is far smaller than the wavelength, and a value for a range is a mean over photon energy.", "These are the figures of the magnetic order that is given, and can change much with that order. The plasma energy and colour can be far off if the moments are false.", "The lowest plasmon is taken as the first energy at which ε₁ rises through zero with an ε₂ under 2, or under 5 if that zero is sharp. The strongest peak of energy loss can lie far higher. Over 8 eV ε₁ often grazes zero, so the plasmon can be many eV wide, and another zero could have counted. Its energy hasn't been tested against measurement.", "The remaining notes are on the crystal's structure and ground state.", "r²SCAN puts the magnetic metals Cr, Fe and Co too low in energy beside many of their compounds, so one that has been made can seem unstable, most of all where that element is among its competing phases.", "r²SCAN can give a metal moments that are too large, or that the real one lacks, and can choose the wrong order."], "values": {"unscreened_plasma_energy_of_free_electrons_eV": 3.54, "least_unscreened_plasma_energy_over_polarisations_eV": 3.15, "polarisation_of_plasmon_and_onset": "across c", "lowest_plasmon_eV": 15.57, "interband_onset_eV": null, "reflectance_percent": {"450 nm": 51, "550 nm": 57, "633 nm": 54, "650 nm": 54}, "permittivity_at_633_nm": {"ε1": 1.9, "ε2": 22}, "interband_ε2": {"0.5 eV": 44, "0.75 eV": 26, "1 eV": 27, "1.25 eV": 39, "1.5 eV": 29, "2 eV": 22, "3 eV": 14, "5 eV": 7.5}, "colour_CIELAB": {"L*": 79, "a*": -2, "b*": 4, "C*": 4}, "sunlight_absorbed_by_an_opaque_piece_percent": 43, "daylight_through_a_10_nm_film_percent": 21, "width_of_hyperbolic_range_eV": 0.0, "absorption_of_a_small_sphere_in_water_um2_per_um3": {"400 to 700 nm": 15, "700 to 1350 nm": 4.5}, "mean_interband_ε2_from_800_to_2500_nm": 32}, "structure": {"cell": {"a": 5.382, "c": 6.953}, "sites": [["Mn", "4e", 0, 0, 0.2772], ["Co", "8h", 0.2511, 0.2511, 0], ["Zn", "4d", 0, 0.5, 0.25], ["C", "2a", 0, 0, 0]], "relaxed_in": "r²SCAN", "starting_structure": "a calculated one from the Alexandria database"}, "ground_state": {"method": "r²SCAN", "program": "dft", "energy_above_hull_meV_per_atom": 100, "magnetic_order": "ferromagnetic"}, "notes_on_the_results": {"notes": ["The free electrons' plasma energy is 3.54 eV (3.7 across c and 3.1 along c). The plasmon is given for light polarised across c, where the crystal conducts best. That polarisation's ε₁ first rises through zero at 0.89 eV, but with an ε₂ of 21 that is too damped to count as a plasmon. The lowest zero that is sharp, or has little loss, is the plasmon at 15.57 eV.", "Up to 8 eV, the mean ε₂ of the transitions between bands has local peaks of 40 at 1.3 eV and 7.3 at 6.2 eV. For light polarised across c, the ε₂ of the transitions between bands is already over 1 at 0.3 eV, the lowest energy that is looked at, so no onset is given. A clear window, in which it stays under 1 just above the plasmon, is looked for only where the plasmon lies under 5 eV.", "At 633 nm, by axis, ε is 4.3 + 22i across c and −3.0 + 21i along c. Depending on the polarisation, it reflects 53% across c and 57% along c, a contrast of 4 points.", "The absorption of a small sphere of it in water has no strong, clear peak between 0.5 and 5 eV, but rises to 67 μm² per μm³ by 5 eV. The sphere's plasmon needs ε₁ near −3.5 and a small ε₂.", "From 1.33 eV to 2.21 eV, ε₁ is negative for one polarisation and positive for another, and that is the widest of several such stretches. But to count as hyperbolic it has to be larger in size than ε₂ in both, and no such range is 0.05 eV wide. Within that stretch it comes nearest at 1.68 eV, where ε is 5.4 + 23i across c and −8.7 + 26i along c."]}, "run_times": {"this_property": ["r²SCAN single point with independent-particle optics (9 atoms, 10×10×10 k-mesh, 135 bands, k·p interpolation between the k-points, spin-polarised): 4.0 min on 4 vCPUs (AMD EPYC)."]}}